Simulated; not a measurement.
{"formula": "Y5PtIn4", "space_group": "P4/mmm", "property": "Bader charges", "method": {"name": "r²SCAN, with Bader's analysis of the density", "program": "our DFT code", "known_error": "In our tests on over 100 crystals, our DFT code's and VASP's mean charges of an element differed by 0.01 e in the median, and by about 0.3 e at most, in perchlorates, where our DFT code's match a calculation with all the electrons."}, "notes": ["Sites are numbered by element in the order of the structure's list, and are given only where an element's atoms differ by 0.05 e or more.", "A Bader charge is not an oxidation state: in a salt it's usually smaller, and in an alloy it also counts how the atoms share the space.", "Our own script averages the atoms' charges, and gives any maximum of the density on a bond between two like atoms of a non-metal or metalloid to those atoms.", "Electrons between the atoms, as in an electride, count as an atom's unless the density has a maximum there.", "The values leave out spin–orbit coupling."], "caution": "The crystal's structure or ground state is in some doubt; see the notes after the results.", "values": {"mean_charges_e": {"Y": 1.47, "Pt": -2.0, "In": -1.34}, "charges_of_unlike_sites_e": {"Y1": 1.37, "Y2": 1.38, "Y3": 1.62}, "mean_basin_volumes_Å3": {"Y": 17.7, "Pt": 29.6, "In": 34.1}}, "structure": {"cell": {"a": 3.511, "c": 20.637}, "sites": [["Y", "1a", 0, 0, 0], ["Y", "2g", 0, 0, 0.2086], ["Y", "2g", 0, 0, 0.4181], ["Pt", "1d", 0.5, 0.5, 0.5], ["In", "2h", 0.5, 0.5, 0.1042], ["In", "2h", 0.5, 0.5, 0.3116]], "relaxed_in": "r²SCAN", "starting_structure": "a calculated one from the Alexandria database"}, "ground_state": {"method": "r²SCAN", "program": "our DFT code", "energy_above_hull_meV_per_atom": 48, "magnetic_order": "ferrimagnetic", "kind_of_order_is_decided_in_this_method": false}, "notes_on_the_results": {"notes": ["The remaining notes are on the crystal's structure and ground state.", "The magnetic order is undecided, since the lowest states are too close to rank with confidence. DFT often gives a metal weak moments that the real one lacks, so this one's may not be real."]}, "run_times": {"this_property": ["Our DFT code, r²SCAN single point with Bader charges (10 atoms, 392 k-points, spin-polarised): 50 s on 16 vCPUs (Intel Xeon)."]}}